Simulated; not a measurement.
{"formula": "CaMn4S8", "space_group": "R-3m", "property": "plasma frequency and Fermi velocity", "method": {"name": "r²SCAN", "program": "The DFT code and BoltzTraP2 26.3.1", "known_error": "In our tests on 28 metals, its plasma frequencies missed the measured ones by 13% in the median and were mostly too high, most of all in the magnets Fe and FeSn, at 1.7 and 2.6 times the measured."}, "notes": ["BoltzTraP2 interpolated the bands from 85 irreducible k-points. The sums over the Fermi surface are at 300 K, without spin–orbit coupling. The plasma frequency is Drude's, unscreened. All electrons are taken to have one mean free path λ, which isn't calculated. Correlations that make electrons heavier are left out.", "These are the figures of the magnetic order that is given, and can change much with that order.", "The remaining notes are on the crystal's structure and ground state.", "Without a U, r²SCAN can turn an insulating sulfide or selenide with moments into a metal, as r²SCAN did GaV₄S₈ in our tests, though most such metals had no gap in HSE06 either.", "r²SCAN can give a metal moments that are too large, or that the real one lacks, and can choose the wrong order."], "caution": "The crystal's structure or ground state is in some doubt; see the notes after the results.", "values": {"plasma_frequency_eV": 1.33, "rms_fermi_velocity_1e5_m_per_s": 2.11, "resistivity_times_mean_free_path_1e-16_ohm_m2": 65.0, "lowest_plasma_frequency_eV": 1.24, "highest_plasma_frequency_eV": 1.37, "resistivity_times_mean_free_path_along_best_axis_1e-16_ohm_m2": 60.0, "resistivity_times_mean_free_path_along_worst_axis_1e-16_ohm_m2": 78.1, "spin_polarisation_of_current_percent": 36}, "structure": {"cell": {"a": 7.157, "c": 17.964}, "sites": [["Ca", "3a", 0, 0, 0], ["Mn", "3b", 0, 0, 0.5], ["Mn", "9e", 0.5, 0, 0], ["S", "6c", 0, 0, 0.2634], ["S", "18h", 0.1495, 0.8505, 0.5912]], "relaxed_in": "r²SCAN", "starting_structure": "a calculated one from the Materials Project"}, "ground_state": {"method": "r²SCAN", "program": "dft", "energy_above_hull_meV_per_atom": 98, "magnetic_order": "ferrimagnetic"}, "notes_on_the_results": {"notes": ["The plasma frequency is 1.37 eV in the ab plane and 1.24 along c, with a root mean square of 1.33.", "The resistivity times λ is 60.0 × 10⁻¹⁶ Ω m² in the ab plane and 78.1 along c, with a harmonic mean of 65.0.", "The mean plasma frequency is 1.09 eV for the majority spin and 0.75 eV for the minority spin, which add in squares. In these sums the two spins have 0.11 and 0.20 states per eV and atom, with root-mean-square velocities of 2.97 and 1.47 × 10⁵ m/s. With one relaxation time, the current's spin polarisation is 36%, in favour of the majority spin.", "The remaining notes are on the crystal's structure and ground state.", "Another structure of this formula, one from the Materials Project in space group R-3m too but with its atoms arranged differently, lies 55 meV per atom below the crystal.", "The Mn ions lie on a symmetry axis and, by a rough count from the net moment, may have their d level partly filled, and no run started from a Jahn–Teller distortion that alternates from ion to ion. So r²SCAN could have missed a gap that needs such a distortion, or an order of the orbitals or charges."]}, "run_times": {"this_property": ["r²SCAN single point with band energies, 3 runs (13 atoms, 7×7×7 k-mesh, spin-polarised): from 21 s (bands at 85 k-points) to 44 s (bands at 320 k-points) on 16 vCPUs (Intel Xeon), summing to 90 s.", "BoltzTraP2, band interpolation and Boltzmann transport, 2 runs (13 atoms, 5 bands): 2 s (85 irreducible k-points) and 3 s (44 irreducible k-points) on 4 vCPUs (Intel Xeon).", "Together these used 24 vCPU-minutes."]}}